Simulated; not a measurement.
{"formula": "Sr5SeS4", "space_group": "C2/m", "property": "point defect", "of": {"defect": "La on Sr's site", "site": ["Sr", "2a", 0, 0, 0]}, "method": {"name": "HSE06 supercell at one k-point, with the atoms held where r²SCAN+rVV10 left them after a search in PBEsol, and corrected for its size", "program": "VASP 6.6.1, with our DFT code for the band gap and the permittivities, and pydefect 0.10.1 for the correction"}, "notes": ["Only the nearest neighbours are listed, so longer bonds may be left out.", "The remaining notes are on the crystal's structure and ground state.", "The gap in r²SCAN+rVV10 is typically 20 to 30% too narrow, by our tests."], "caution": "Some of these results are doubtful; see the notes after them.", "values": {"host_band_gap_eV": 3.29, "stable_charges": [1, 0], "further_charges_may_be_stable": true, "transition_levels": [{"charges": "+1/0", "above_valence_band_eV": null, "below_conduction_band_eV": null}]}, "structure": {"cell": {"a": 14.216, "b": 4.285, "c": 10.502, "beta": 119.5}, "sites": [["Sr", "2a", 0, 0, 0], ["Sr", "4i", 0.2019, 0, 0.8045], ["Sr", "4i", 0.3969, 0, 0.6034], ["Se", "2c", 0, 0, 0.5], ["S", "4i", 0.2007, 0, 0.2981], ["S", "4i", 0.4008, 0, 0.0996]], "relaxed_in": "r²SCAN+rVV10", "starting_structure": "a calculated one from the Alexandria database"}, "ground_state": {"method": "r²SCAN+rVV10", "program": "our DFT code", "energy_above_hull_meV_per_atom": 5, "magnetic_order": "none"}, "notes_on_the_results": {"notes": ["Charges from +1 to −3 were calculated, in a supercell of 50 atoms whose images lie 10.5 Å apart. There, at one mean-value k-point, away from Γ, VASP relaxed 20 defect structures with PBEsol, and then, with r²SCAN+rVV10, the best at each charge that the defect held. A relaxation stops, often at its first step in the second functional, once it is predicted to gain under 4 meV more in the first or 8 meV in the second, and that gain is counted. One that runs out of steps may have up to 50 meV left. The size correction (after Kumagai and Oba) uses a static permittivity of 10.3. Of three sites it is on the one that is lowest at a charge of +1, by 0.00 and 0.01 eV in PBEsol. Its other charges were started only there, and on another site its levels may differ.", "VASP then ran HSE06 on three of the defect's structures and on the perfect cell, with the atoms held. Those are the states that were stable in r²SCAN or might become so, with any other spin that lay lowest in PBEsol but that neither of the two could hold, and the hybrid hasn't tested any other charge. The valence-band top is the perfect cell's highest level, moved by r²SCAN's step from its k-point to the true top, and the gap of 3.3 eV is HSE06's by our DFT code.", "A carrier is widely spread in the hybrid. In so small a cell its exchange with itself and the size correction then make its level too deep, so that isn't settled.", "As the Fermi level rises through the gap, the defect's charge goes from +1 to 0. (+1/0) isn't settled, and came out 3.15 eV above the valence-band top and 0.14 eV below the conduction-band bottom. No negative state was found to be stable in the gap (though the crossing (0/−1) lies only 0.12 eV inside the conduction band).", "Counting from the valence-band top, the study from r²SCAN+rVV10's energies, in the same gap, has (+1/0) shallow, about 0.052 eV from the conduction-band bottom by a hydrogen-like model.", "At a charge of +1, it has 6 S at 2.92 Å, where Sr had 6 S at 3.02 Å. At a charge of 0, with one unpaired electron, it has 6 S at 2.93 Å, where Sr had 6 S at 3.02 Å.", "At a charge of 0 a carrier has a wide orbital, which in so small a cell gains up to 0.09 eV too much by exchange with itself, so it may be bound that much less.", "Where La has a partly filled d or f shell, its levels are less sure, since its structures and spins come from semilocal functionals, and a hybrid too can misplace such a shell. At a charge of −1 the extra electrons spread widely from each of the search's usual starting structures that settled in PBEsol, whose conduction band lies too low. So three distorted starting structures were relaxed again at a k-point where that band lies 0.68 eV higher. None gave a settled structure with those electrons localised in the gap. A DX centre isn't ruled out.", "HSE06 often makes so wide a gap too narrow, by a few tenths of an eV or, in the widest, by over 2 eV, so levels may lie further from one edge or both than is given, and one just inside the true gap may be missed."], "on_the_method": {"known_error": "Twenty donors' levels were 0.13 eV from measured ones on average, but the eight deeper than 0.1 eV were 0.3 off and the worst 1.2."}}, "run_times": {"this_property": ["Our DFT code, r²SCAN single point, 2 runs (10 atoms): 6 s (36 k-points) and 16 s (144 k-points) on 4 vCPUs (AMD EPYC).", "Our DFT code, r²SCAN single point with band energies (10 atoms, 36 k-points, bands at 86 k-points): 8 s on 16 vCPUs (AMD EPYC).", "Our DFT code, r²SCAN single point with band energies (10 atoms, 36 k-points, bands at 33 k-points): 13 s on 4 vCPUs (AMD EPYC).", "Our DFT code, HSE06 single point with band energies (10 atoms, 36 k-points, bands at 1 k-point): 43 s on 16 vCPUs (Intel Xeon).", "Our DFT code, r²SCAN single point with band energies (10 atoms, 81 k-points, bands at 4 k-points): 12 s on 4 vCPUs (Intel Xeon).", "Our DFT code, r²SCAN DFPT Γ-point phonons, permittivity and Born charges with their ground state (10 atoms, 36 k-points, further k-points of its own for the field's response): 22 s on 16 vCPUs (Intel Xeon).", "pydefect, finite-size charge corrections, 24 runs: 2 to 4 s each on 4 vCPUs (AMD EPYC), summing to 59 s.", "Its runs, timed or not, include those on the perfect crystal, and the semilocal search for the defect's structures."]}}